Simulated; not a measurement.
{"formula": "AgVO3", "space_group": "Cm", "property": "infrared spectrum", "method": {"name": "r²SCAN, from the harmonic vibrations at Γ and the Born charges", "program": "dft", "known_error": "In our tests of r²SCAN on 200 measured infrared and Raman lines of 41 crystals, half of the frequencies were within 1.6% and nine in ten within 7%, soft ones worst, but no intensity was compared with a measurement."}, "notes": ["By symmetry, the optical modes are 38A′ + 19A″, seen in both Raman and infrared spectra.", "Only a few kinds of bond are examined in naming a mode's motion, so it may also stretch others.", "The lines are at their harmonic, transverse frequencies. Stability away from Γ wasn't calculated. Intensities are areas, averaged over directions and for a mole of the formula as it's written. A relative one has the largest as 100. Brackets give the direction of the field that is absorbed. Only the main shares of the kinetic energy are given.", "The remaining notes are on the crystal's structure and ground state.", "r²SCAN puts Cu's and Ag's filled d levels too high, so such a compound's gap is typically 0.8 to 1.5 eV too narrow, and can close."], "structure": {"cell": {"a": 18.106, "b": 3.553, "c": 8.012, "beta": 104.64}, "sites": [["Ag", "2a", 0, 0, 0], ["Ag", "2a", 0.0988, 0, 0.7311], ["Ag", "2a", 0.2973, 0, 0.9079], ["Ag", "2a", 0.5508, 0, 0.3697], ["V", "2a", 0.2294, 0, 0.4303], ["V", "2a", 0.4205, 0, 0.6383], ["V", "2a", 0.6772, 0, 0.0944], ["V", "2a", 0.8719, 0, 0.3021], ["O", "2a", 0.1428, 0, 0.4645], ["O", "2a", 0.2005, 0, 0.1529], ["O", "2a", 0.2894, 0, 0.6247], ["O", "2a", 0.3601, 0, 0.3651], ["O", "2a", 0.4279, 0, 0.8517], ["O", "2a", 0.5129, 0, 0.6302], ["O", "2a", 0.5852, 0, 0.104], ["O", "2a", 0.6712, 0, 0.8814], ["O", "2a", 0.7389, 0, 0.3607], ["O", "2a", 0.8126, 0, 0.1024], ["O", "2a", 0.8989, 0, 0.575], ["O", "2a", 0.9587, 0, 0.27]], "relaxed_in": "r²SCAN", "starting_structure": "a calculated one from the Materials Project"}, "values": {"infrared_active_lines": 57, "strongest_line_cm-1": 490, "its_intensity_km_per_mol": 1910, "total_intensity_km_per_mol": 5324, "highest_polar_longitudinal_frequency_cm-1": 919, "lines": [{"frequency_cm-1": 50, "symmetry": "A″ (∥ b)", "relative_intensity": 0, "raman_active": true, "kinetic_energy": "Ag 95%"}, {"frequency_cm-1": 54, "symmetry": "A′ (⊥ b)", "relative_intensity": 0, "raman_active": true, "kinetic_energy": "Ag 79%"}, {"frequency_cm-1": 59, "symmetry": "A′ (⊥ b)", "relative_intensity": 0, "raman_active": true, "kinetic_energy": "Ag 71%, O 18%"}, {"frequency_cm-1": 65, "symmetry": "A′ (⊥ b)", "relative_intensity": 0, "raman_active": true, "kinetic_energy": "Ag 92%"}, {"frequency_cm-1": 66, "symmetry": "A″ (∥ b)", "relative_intensity": 0, "raman_active": true, "kinetic_energy": "Ag 92%"}, {"frequency_cm-1": 69, "symmetry": "A′ (⊥ b)", "relative_intensity": 0, "raman_active": true, "kinetic_energy": "Ag 83%"}, {"frequency_cm-1": 77, "symmetry": "A″ (∥ b)", "relative_intensity": 0, "raman_active": true, "kinetic_energy": "Ag 91%"}, {"frequency_cm-1": 79, "symmetry": "A′ (⊥ b)", "relative_intensity": 0, "raman_active": true, "kinetic_energy": "Ag 54%, O 28%, V 18%"}, {"frequency_cm-1": 83, "symmetry": "A′ (⊥ b)", "relative_intensity": 0, "raman_active": true, "kinetic_energy": "Ag 46%, O 32%, V 22%"}, {"frequency_cm-1": 88, "symmetry": "A′ (⊥ b)", "relative_intensity": 0, "raman_active": true, "kinetic_energy": "Ag 81%"}, {"frequency_cm-1": 100, "symmetry": "A″ (∥ b)", "relative_intensity": 0, "raman_active": true, "kinetic_energy": "V 60%, O 38%"}, {"frequency_cm-1": 107, "symmetry": "A″ (∥ b)", "relative_intensity": 0, "raman_active": true, "kinetic_energy": "Ag 46%, V 35%, O 18%"}, {"frequency_cm-1": 119, "symmetry": "A′ (⊥ b)", "relative_intensity": 3, "raman_active": true, "kinetic_energy": "Ag 53%, O 30%, V 17%"}, {"frequency_cm-1": 134, "symmetry": "A′ (⊥ b)", "relative_intensity": 0, "raman_active": true, "kinetic_energy": "V 38%, O 34%, Ag 28%"}, {"frequency_cm-1": 143, "symmetry": "A′ (⊥ b)", "relative_intensity": 2, "raman_active": true, "kinetic_energy": "Ag 57%, O 25%, V 18%"}, {"frequency_cm-1": 162, "symmetry": "A′ (⊥ b)", "relative_intensity": 0, "raman_active": true, "kinetic_energy": "O 44%, V 40%, Ag 16%"}, {"frequency_cm-1": 170, "symmetry": "A″ (∥ b)", "relative_intensity": 0, "raman_active": true, "kinetic_energy": "V 64%, O 35%"}, {"frequency_cm-1": 170, "symmetry": "A′ (⊥ b)", "relative_intensity": 0, "raman_active": true, "kinetic_energy": "V 46%, O 42%"}, {"frequency_cm-1": 182, "symmetry": "A″ (∥ b)", "relative_intensity": 2, "raman_active": true, "kinetic_energy": "V 79%, O 16%"}, {"frequency_cm-1": 185, "symmetry": "A′ (⊥ b)", "relative_intensity": 0, "raman_active": true, "kinetic_energy": "O 84%"}, {"frequency_cm-1": 208, "symmetry": "A′ (⊥ b)", "relative_intensity": 0, "raman_active": true, "kinetic_energy": "O 75%, V 18%"}, {"frequency_cm-1": 215, "symmetry": "A″ (∥ b)", "relative_intensity": 0, "raman_active": true, "kinetic_energy": "O 94%"}, {"frequency_cm-1": 229, "symmetry": "A′ (⊥ b)", "relative_intensity": 0, "raman_active": true, "kinetic_energy": "O 74%, V 24%"}, {"frequency_cm-1": 240, "symmetry": "A′ (⊥ b)", "relative_intensity": 0, "raman_active": true, "kinetic_energy": "O 71%, V 27%"}, {"frequency_cm-1": 246, "symmetry": "A″ (∥ b)", "relative_intensity": 3, "raman_active": true, "kinetic_energy": "O 94%"}, {"frequency_cm-1": 252, "symmetry": "A′ (⊥ b)", "relative_intensity": 0, "raman_active": true, "kinetic_energy": "O 74%, V 24%"}, {"frequency_cm-1": 255, "symmetry": "A″ (∥ b)", "relative_intensity": 0, "raman_active": true, "kinetic_energy": "O 74%, V 24%"}, {"frequency_cm-1": 264, "symmetry": "A′ (⊥ b)", "relative_intensity": 0, "raman_active": true, "kinetic_energy": "O 59%, V 36%"}, {"frequency_cm-1": 271, "symmetry": "A″ (∥ b)", "relative_intensity": 1, "raman_active": true, "kinetic_energy": "O 81%, V 18%"}, {"frequency_cm-1": 292, "symmetry": "A″ (∥ b)", "relative_intensity": 2, "raman_active": true, "kinetic_energy": "O 81%, V 16%"}, {"frequency_cm-1": 297, "symmetry": "A′ (⊥ b)", "relative_intensity": 0, "raman_active": true, "kinetic_energy": "O 85%"}, {"frequency_cm-1": 299, "symmetry": "A″ (∥ b)", "relative_intensity": 11, "raman_active": true, "kinetic_energy": "O 82%, V 16%"}, {"frequency_cm-1": 304, "symmetry": "A″ (∥ b)", "relative_intensity": 16, "raman_active": true, "kinetic_energy": "O 85%"}, {"frequency_cm-1": 317, "symmetry": "A″ (∥ b)", "relative_intensity": 10, "raman_active": true, "kinetic_energy": "O 86%"}, {"frequency_cm-1": 334, "symmetry": "A′ (⊥ b)", "relative_intensity": 0, "raman_active": true, "kinetic_energy": "O 94%"}, {"frequency_cm-1": 351, "symmetry": "A′ (⊥ b)", "relative_intensity": 0, "raman_active": true, "kinetic_energy": "O 88%"}, {"frequency_cm-1": 361, "symmetry": "A′ (⊥ b)", "relative_intensity": 1, "raman_active": true, "kinetic_energy": "O 96%"}, {"frequency_cm-1": 392, "symmetry": "A′ (⊥ b)", "relative_intensity": 2, "raman_active": true, "kinetic_energy": "O 85%"}, {"frequency_cm-1": 397, "symmetry": "A′ (⊥ b)", "relative_intensity": 6, "raman_active": true, "kinetic_energy": "O 74%, V 25%"}, {"frequency_cm-1": 414, "symmetry": "A′ (⊥ b)", "relative_intensity": 2, "raman_active": true, "kinetic_energy": "O 87%"}, {"frequency_cm-1": 443, "symmetry": "A′ (⊥ b)", "relative_intensity": 1, "raman_active": true, "kinetic_energy": "O 89%"}, {"frequency_cm-1": 463, "symmetry": "A′ (⊥ b)", "relative_intensity": 9, "raman_active": true, "kinetic_energy": "O 76%, V 23%"}, {"frequency_cm-1": 474, "symmetry": "A′ (⊥ b)", "relative_intensity": 3, "raman_active": true, "kinetic_energy": "O 76%, V 24%"}, {"frequency_cm-1": 485, "symmetry": "A′ (⊥ b)", "relative_intensity": 0, "raman_active": true, "kinetic_energy": "O 84%, V 16%"}, {"frequency_cm-1": 490, "symmetry": "A″ (∥ b)", "relative_intensity": 100, "raman_active": true, "kinetic_energy": "O 89%", "motion": "stretches V–O"}, {"frequency_cm-1": 506, "symmetry": "A′ (⊥ b)", "relative_intensity": 3, "raman_active": true, "kinetic_energy": "O 86%"}, {"frequency_cm-1": 507, "symmetry": "A″ (∥ b)", "relative_intensity": 2, "raman_active": true, "kinetic_energy": "O 91%", "motion": "stretches V–O"}, {"frequency_cm-1": 675, "symmetry": "A″ (∥ b)", "relative_intensity": 0, "raman_active": true, "kinetic_energy": "O 97%", "motion": "stretches V–O"}, {"frequency_cm-1": 698, "symmetry": "A″ (∥ b)", "relative_intensity": 0, "raman_active": true, "kinetic_energy": "O 97%", "motion": "stretches V–O"}, {"frequency_cm-1": 732, "symmetry": "A′ (⊥ b)", "relative_intensity": 0, "raman_active": true, "kinetic_energy": "O 73%, V 27%", "motion": "stretches V–O"}, {"frequency_cm-1": 768, "symmetry": "A′ (⊥ b)", "relative_intensity": 47, "raman_active": true, "kinetic_energy": "O 77%, V 23%", "motion": "stretches V–O"}, {"frequency_cm-1": 807, "symmetry": "A′ (⊥ b)", "relative_intensity": 30, "raman_active": true, "kinetic_energy": "O 76%, V 24%", "motion": "stretches V–O"}, {"frequency_cm-1": 819, "symmetry": "A′ (⊥ b)", "relative_intensity": 0, "raman_active": true, "kinetic_energy": "O 82%, V 18%", "motion": "stretches V–O"}, {"frequency_cm-1": 843, "symmetry": "A′ (⊥ b)", "relative_intensity": 6, "raman_active": true, "kinetic_energy": "O 74%, V 26%", "motion": "stretches V–O"}, {"frequency_cm-1": 855, "symmetry": "A′ (⊥ b)", "relative_intensity": 7, "raman_active": true, "kinetic_energy": "O 77%, V 23%", "motion": "stretches V–O"}, {"frequency_cm-1": 894, "symmetry": "A′ (⊥ b)", "relative_intensity": 2, "raman_active": true, "kinetic_energy": "O 74%, V 26%", "motion": "stretches V–O"}, {"frequency_cm-1": 904, "symmetry": "A′ (⊥ b)", "relative_intensity": 4, "raman_active": true, "kinetic_energy": "O 80%, V 20%", "motion": "stretches V–O"}]}, "ground_state": {"method": "r²SCAN", "program": "dft", "energy_above_hull_meV_per_atom": 0, "magnetic_order": "none"}, "notes_on_the_results": {"notes": ["The Born charges, as means over directions and each element's atoms, are 1.24 for Ag, 5.10 for V and −2.11 for O. A line's dipole needn't follow from the mean Born charges, since their principal values run from 1.05 to 1.72 for Ag, from 3.28 to 7.03 for V and from −5.86 to −0.76 for O."]}, "run_times": {"this_property": ["r²SCAN DFPT Γ-point phonons, permittivity and Born charges with their ground state (20 atoms, 80 k-points, further k-points of its own for the field's response): 7 s on one H100 GPU."]}}